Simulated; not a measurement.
{"formula": "CsZnBP2O8", "space_group": "P-1", "property": "elastic stiffness", "method": {"name": "r²SCAN, from the stresses under strains of about 1% with the atoms relaxed, at 0 K", "program": "dft", "known_error": "In our tests of r²SCAN on semiconductors and insulators without moments, the bulk modulus was typically 6% from the measured one (167 crystals), and the shear modulus 4%, mostly too high (57)."}, "notes": ["The constants are the independent ones, in Voigt's notation, with x along a and y in the plane of a and b.", "The first three moduli are a polycrystal's, as Hill's means of Reuss's and Voigt's bounds, and they give the sound speeds and the Debye temperature. The hydrostatic bulk modulus is a single crystal's, in the limit of zero pressure. The minimum conductivity is Cahill's estimate of what vibrations alone would carry in the same solid fully disordered, at high temperature, and isn't the crystal's.", "An elastically stable crystal can still have unstable vibrations.", "The remaining notes are on the crystal's structure and ground state.", "The gap in r²SCAN is typically 20 to 30% too narrow, by our tests."], "caution": "Some of these results are doubtful; see the notes after them.", "structure": {"cell": {"a": 7.53, "b": 7.903, "c": 8.032, "alpha": 117.93, "beta": 102.84, "gamma": 104.64}, "sites": [["Cs", "2i", 0.2377, 0.3494, 0.0939], ["Zn", "2i", 0.2965, 0.7077, 0.7572], ["B", "2i", 0.2028, 0.9342, 0.4336], ["P", "2i", 0.0567, 0.2279, 0.4346], ["P", "2i", 0.4601, 0.901, 0.2277], ["O", "2i", 0.0475, 0.7602, 0.4147], ["O", "2i", 0.0851, 0.8029, 0.7555], ["O", "2i", 0.1019, 0.0297, 0.3499], ["O", "2i", 0.2476, 0.426, 0.5492], ["O", "2i", 0.2979, 0.8302, 0.3011], ["O", "2i", 0.3428, 0.0917, 0.6469], ["O", "2i", 0.399, 0.7203, 0.0086], ["O", "2i", 0.4867, 0.1108, 0.2576]], "relaxed_in": "r²SCAN", "starting_structure": "a measured one from the Crystallography Open Database"}, "values": {"bulk_modulus_GPa": 35.0, "shear_modulus_GPa": 17.4, "young_modulus_GPa": 44.9, "poisson_ratio": 0.29, "elastically_stable": true, "elastic_constants_GPa": {"C11": 66.6, "C12": 24.9, "C13": 16.8, "C22": 56.1, "C23": 20.8, "C33": 72.1, "C44": 14.6, "C55": 18.5, "C66": 28.0, "C14": 0.3, "C15": -5.1, "C16": 7.4, "C24": 3.6, "C25": -2.2, "C26": 5.6, "C34": -12.5, "C35": 7.5, "C36": -6.6, "C45": -1.6, "C46": 2.1, "C56": -14.9}, "density_g_per_cm3": 3.54, "hydrostatic_bulk_modulus_GPa": 34.5, "bulk_modulus_bounds_GPa": [34.5, 35.5], "shear_modulus_bounds_GPa": [13.8, 21.0], "universal_anisotropy_index": 2.6, "bulk_over_shear_modulus": 2.01, "young_moduli_along_x_y_z_GPa": [52.9, 39.8, 47.1], "linear_compressibilities_along_x_y_z_per_TPa": [8.94, 10.1, 9.86], "longitudinal_sound_speed_km_per_s": 4.06, "transverse_sound_speed_km_per_s": 2.22, "mean_sound_speed_km_per_s": 2.48, "debye_temperature_K": 303, "minimum_lattice_thermal_conductivity_W_per_m_K": 0.8}, "measured": ["Measured: density 3.545 g/cm³ (triclinic, calculated from X-ray cell)."], "ground_state": {"method": "r²SCAN", "program": "dft", "energy_above_hull_meV_per_atom": 0, "magnetic_order": "none"}, "notes_on_the_results": {"notes": ["The crystal is so anisotropic that its polycrystal's shear modulus, and what follows from that, is only a rough guide."]}, "run_times": {"this_property": ["r²SCAN relaxation in a fixed cell for the elastic constants, 13 runs (26 atoms, 4×4×4 k-mesh): from 23 s (4 steps) to 40 s (6 steps) on 16 vCPUs (AMD EPYC), summing to 7.2 min."]}}